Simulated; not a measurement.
{"formula": "Nb6WPt", "space_group": "I4/mmm", "property": "Bader charges", "method": {"name": "r²SCAN, with Bader's analysis of the density", "program": "our DFT code", "known_error": "In our tests on over 100 crystals, our DFT code's and VASP's mean charges of an element differed by 0.01 e in the median, and by about 0.3 e at most, in perchlorates, where our DFT code's match a calculation with all the electrons."}, "notes": ["Sites are numbered by element in the order of the structure's list, and are given only where an element's atoms differ by 0.05 e or more.", "A Bader charge is not an oxidation state: in a salt it's usually smaller, and in an alloy it also counts how the atoms share the space.", "Our own script averages the atoms' charges, and gives any maximum of the density on a bond between two like atoms of a non-metal or metalloid to those atoms.", "Electrons between the atoms, as in an electride, count as an atom's unless the density has a maximum there.", "The values leave out spin–orbit coupling."], "values": {"mean_charges_e": {"Nb": 0.39, "W": -0.66, "Pt": -1.68}, "charges_of_unlike_sites_e": {"Nb1": 0.09, "Nb2": 0.54}, "mean_basin_volumes_Å3": {"Nb": 16.1, "W": 19.9, "Pt": 22.0}}, "structure": {"cell": {"a": 4.61, "c": 13.058}, "sites": [["Nb", "4e", 0, 0, 0.247], ["Nb", "8g", 0, 0.5, 0.124], ["W", "2a", 0, 0, 0], ["Pt", "2b", 0, 0, 0.5]], "relaxed_in": "r²SCAN", "starting_structure": "a calculated one from the Alexandria database"}, "ground_state": {"method": "r²SCAN", "program": "our DFT code", "energy_above_hull_meV_per_atom": 92, "magnetic_order": "none"}, "run_times": {"this_property": ["Our DFT code, r²SCAN single point with Bader charges (8 atoms, 800 k-points): 27 s on 4 vCPUs (AMD EPYC)."]}}